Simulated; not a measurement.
{"formula": "Ta2Te", "space_group": "P4/nmm", "property": "vacancy", "of": {"defect": "Te vacancy", "charge": 0}, "method": {"name": "r²SCAN+rVV10 supercell, relaxed in a fixed cell", "program": "dft", "known_error": "In 25 pure metals the vacancy's energy was 0.3 eV from the measured one on average and up to 1.1 eV off; no alloy or metallic compound was checked, and of magnetic compounds only two oxides, whose O vacancies were 0.3 and 0.9 eV too high."}, "notes": ["It is in a supercell of 48 atoms that repeats every 9.8 Å.", "In the compound the chemical potential of Te is at most its element's, and wherever it is lower, the vacancy costs less by as much.", "The values leave out spin–orbit coupling."], "structure": {"origin_choice": 2, "cell": {"a": 3.447, "c": 10.876}, "sites": [["Ta", "2c", 0.25, 0.25, 0.0704], ["Ta", "2c", 0.25, 0.25, 0.7891], ["Te", "2c", 0.25, 0.25, 0.3513]], "relaxed_in": "r²SCAN+rVV10", "starting_structure": "a calculated one, made by putting other elements into a structure from the Materials Project or the Crystallography Open Database and relaxing it with the learned potential PET-OMat"}, "values": {"formation_energy_with_its_atom_put_in_its_element_eV": 1.7, "the_same_with_no_atom_moved_eV": 2.1, "element_as": "trigonal Te (space group P3_121)", "change_of_net_moment_muB": 0.0}, "ground_state": {"method": "r²SCAN+rVV10", "program": "dft", "energy_above_hull_meV_per_atom": 2, "magnetic_order": "none"}, "notes_on_the_results": {"notes": ["Relaxing moves the nearest atoms: 5 Ta by 0.02 Å inwards; 4 Te by 0.15 Å inwards.", "A learned potential (PET-OMat) gave DFT its first guess, and found no other low minimum by pushing the atoms around this vacancy."]}, "run_times": {"this_property": ["The learned potential PET-OMat, relaxations of a supercell with a vacancy (47 atoms, 1 defect position): 16 s on 16 vCPUs (Intel Xeon).", "r²SCAN+rVV10 relaxation in a fixed cell, 2 runs (3×3×3 k-mesh): 27 s (48 atoms, 5 steps) and 57 s (47 atoms, 6 steps) on 16 vCPUs.", "r²SCAN+rVV10 single point, 3 runs (47 atoms): from 62 s (3×3×3 k-mesh, spin-polarised) to 2.3 min (150 k-points) on 16 vCPUs (Intel Xeon), summing to 4.8 min.", "r²SCAN+rVV10 single point, 3 runs: from 6 s (6 atoms, 216 k-points) to 64 s (47 atoms, 3×3×3 k-mesh) on 4 vCPUs, summing to 80 s.", "Together these used 1.8 vCPU-hours.", "Its runs, timed or not, include those on the perfect crystal, but not any shared ones behind its element's energy."]}}